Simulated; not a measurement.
{"fragment": "SiClN(CH3)2", "formula": "SiC2H6NCl", "face": "NiSi(010)", "about": "Part of a network of reactions for the thermal atomic layer deposition of NiSi on itself. The slab was cut from the crystal at rev-vdW-DF2's lattice (a = 5.156, b = 3.364, c = 5.600 Å), and is 6.7 Å thick, with its lowest 40% of atoms held and Ni and Si outermost. In rev-vdW-DF2 its surface energy is 16% above that of the lowest face that was tried, (111), at chemical potentials midway between those of the film's equilibria with its two neighbouring solids. In rev-vdW-DF2's tests of this slab with Cl, CO and an adatom, a finer k-mesh than the energies' moved an energy of adsorption by up to 0.01 eV (0.9%), a wider cell (where the site was the same) by 0.05 eV (3.9%), and more held layers by 0.03 eV (2.3%), where the percentages are of those energies' mean size. Large adsorbates in the wide cell also shift the top atoms sideways, by up to 0.5 Å, which those tests don't cover. ", "method": "Plane-wave PAW DFT. rev-vdW-DF2 made the structures and vibrations, from starts that learned potentials proposed, and r²SCAN+rVV10, optB88-vdW and RPBE are single points on those structures. optB88-vdW is close kin to rev-vdW-DF2, so their agreement shows little, and RPBE has no dispersion, so it binds large fragments too weakly. A star marks what is adsorbed. Each fragment is alone in its cell on a clean face, where a film that grows is crowded and rough. Energies are electronic, with no zero-point energy unless they say so. The slab is Ni40Si40, with its lowest 32 atoms held, in a cell of 1.16 nm² by 22.5 Å, with a dipole correction. Its k-mesh is 2×2 shifted for structures and 3×3 shifted for energies, which are extrapolated from a Gaussian smearing of 0.2 eV. Each energy had a search for lower electronic states. rev-vdW-DF2's also tested for a magnet, and the other methods have spin only where it found one. Free molecules and solids were relaxed in rev-vdW-DF2 too, in cells and meshes of their own, and each method has one cutoff for them and the slab. Atoms count as bonded within 1.22 times the sum of their covalent radii plus 0.1 Å, and hollows of different stacking aren't told apart. Wavenumbers are with the slab held still, so by the reduced mass the stretch of a bond to one of its atoms is too low, by up to about half where that atom is much the lighter.", "search": "The learned potential PET-MAD relaxed 112 starts, which were made by docking it at random sites. It then tried 96 changes to the lowest. Another learned potential relaxed 144 more starts. DFT relaxed 5 of the proposed structures.", "known_errors": ["Against 9 binding energies of H, O and small molecules on Ru, Rh and Ir, derived from measurements, the mean absolute error was 0.33 eV (29% of the mean size) in rev-vdW-DF2, 0.49 (43%) in r²SCAN+rVV10, 0.33 (29%) in optB88-vdW and 0.29 (25%) in RPBE. In rev-vdW-DF2, all of them were too strong. RPBE's error is mostly that of NH₃ and two alkanes, which it binds too weakly or not at all. In rev-vdW-DF2, 7 differences between them of over 0.2 eV (0.61 on average) were 25% off, and 100% had the right sign. So rev-vdW-DF2 missed our pass mark (0.2 eV and 25%, with differences under 50% off and 85% right in sign). Trends between faces are barely tested. No measured case had a halogen, a precursor or a large ligand, or was on Mo or a compound.", "A random 75 early fragments were searched again, about three times as hard and from another seed. In rev-vdW-DF2 that found a state over 0.1 eV lower (3% of a mean formation energy) in 6 of them, by at most 0.8 eV. The larger ones among them had had about 50 to 65 starts on PET-MAD, where later ones have 112."], "first_starts_that_became_something_else_on_PET-MAD": {"SiN(CH3)2* + Cl*": 18}, "formation_energy_eV": {"reaction": "2 CH4(g) + NH3(g) + SiH4(g) + HCl(g) → SiClN(CH3)2* + 5 H2(g)", "rev-vdW-DF2": -1.33, "r²SCAN+rVV10": -1.37, "optB88-vdW": -1.32, "RPBE": 0.44, "range": "1.81 eV, 162% of their mean size (0.05 eV without RPBE)", "signs": "differ, but only by RPBE's"}, "in_rev-vdW-DF2": {"bonded": "N to 1 Si; Si to 1 Ni and 2 Si", "bonds_to_the_slab_Å": {"N5–Si(s)": [1.95], "Si10–Ni(s)": [2.25], "Si10–Si(s)": [2.37, 2.63]}, "own_bonds_Å": {"C1–N5": 1.5, "N5–C6": 1.48, "N5–Si10": 1.94, "Si10–Cl11": 2.11}, "bader_charge_e": -0.27, "bader_charges_e": {"C1": 0.27, "N5": -1.49, "C6": 0.28, "Si10": 1.25, "Cl11": -0.74}, "work_function_eV": {"clean": 5.01, "with_it": 4.55}, "d_band_centre_of_the_bonded_atoms_when_clean_eV": -1.77, "largest_move_of_a_slab_atom_Å": 0.16, "poses_and_their_eV_above_it_on_the_structures_mesh": [["N to 1 Si; Si to 1 Ni and 2 Si", 0.0], ["N to 1 Si; Si to 1 Ni and 1 Si", 0.05], ["N to 1 Si; Si to 2 Ni and 1 Si", 0.1], ["N to 1 Ni; Si to 2 Si", 0.34], ["N to 1 Ni; Si to 2 Si", 0.5]], "structure_Å": "C1 0.00 0.00 2.83; H2 1.01 0.30 2.50; H3 -0.19 0.40 3.83; H4 -0.07 -1.10 2.84; N5 -1.03 0.55 1.89; C6 -2.36 0.22 2.43; H7 -2.51 0.77 3.37; H8 -3.15 0.53 1.72; H9 -2.45 -0.86 2.61; Si10 -0.69 2.41 1.46; Cl11 -0.56 3.22 3.40; Si(s) -0.46 0.20 0.06; Si(s) -2.56 2.94 0.11; Ni(s) 0.95 2.01 -0.04"}, "run_times": ["a search for a fragment's poses with the learned potential PET-MAD (91 atoms): 571 s on 16 vCPUs (AMD EPYC).", "relaxations with a learned potential, and not DFT (91 atoms): 17 s on one shared H100.", "rev-vdW-DF2 relaxation of a slab, 6 runs (80 to 91 atoms): 40 to 283 s each on 16 vCPUs (AMD EPYC, Intel Xeon).", "rev-vdW-DF2 single point on a slab, with a search for lower electronic states, 4 runs (80 to 91 atoms): 25 to 495 s each on 16 vCPUs (AMD EPYC, Intel Xeon).", "r²SCAN+rVV10 single point on a slab, with a search for lower electronic states, 2 runs (80 to 91 atoms): 243 to 251 s each on 16 vCPUs (Intel Xeon).", "optB88-vdW single point on a slab, with a search for lower electronic states, 2 runs (80 to 91 atoms): 48 to 96 s each on 16 vCPUs (AMD EPYC, Intel Xeon).", "RPBE single point on a slab, with a search for lower electronic states, 2 runs (80 to 91 atoms): 28 to 46 s each on 16 vCPUs (AMD EPYC).", "rev-vdW-DF2 force constants of an adsorbate by finite differences in the DFT code, 2 runs (91 atoms): 574 to 978 s each on 16 vCPUs (AMD EPYC)."]}